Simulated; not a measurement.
{"formula": "KAgHfTe2Se", "space_group": "P2_1/m", "property": "point defect", "of": {"defect": "Se vacancy"}, "method": {"name": "DD-RSH-CAM supercell at one k-point, with the atoms held where r²SCAN+rVV10 left them after a search in PBEsol, and corrected for its size", "program": "VASP 6.6.1, with our DFT code for the band gap and the permittivities, and pydefect 0.10.1 for the correction", "known_error": "Seven anion vacancies' levels were 0.2 eV from measured ones on average."}, "notes": ["Charges from +2 to 0 were calculated, in a supercell of 48 atoms whose images lie 10.9 Å apart. There, at one mean-value k-point, away from Γ, VASP relaxed seven defect structures with PBEsol, and then, with r²SCAN+rVV10, the best at each charge that the defect held. A relaxation stops, often at its first step in the second functional, once it is predicted to gain under 4 meV more in the first or 8 meV in the second, and that gain is counted. One that runs out of steps may have up to 50 meV left. The size correction (after Kumagai and Oba) uses a static permittivity of 9 to 25 by axis, from our DFT code's perturbation theory with r²SCAN. That functional gives this crystal a direct gap of only 0.35 eV, so the permittivity is a rough one, from a coarse k-mesh that avoids the points of high symmetry.", "The remaining notes are on the crystal's structure and ground state.", "r²SCAN+rVV10 puts Cu's and Ag's filled d levels too high, so such a compound's gap is typically 0.6 to 1.1 eV too narrow, and can close."], "caution": "Some of these results are doubtful; see the notes after them.", "structure": {"cell": {"a": 8.557, "b": 4.096, "c": 10.297, "beta": 109.94}, "sites": [["K", "2e", 0.2404, 0.25, 0.2254], ["Ag", "2e", 0.4261, 0.25, 0.8989], ["Hf", "2e", 0.8219, 0.25, 0.3454], ["Te", "2e", 0.4067, 0.25, 0.6268], ["Te", "2e", 0.7803, 0.25, 0.0597], ["Se", "2e", 0.9594, 0.25, 0.627]], "relaxed_in": "r²SCAN+rVV10", "starting_structure": "a calculated one from the Open Quantum Materials Database"}, "values": {"host_band_gap_eV": 0.79}, "ground_state": {"method": "r²SCAN+rVV10", "program": "our DFT code", "energy_above_hull_meV_per_atom": 0, "magnetic_order": "none"}, "notes_on_the_results": {"notes": ["Those differ slightly, which adds to the error of any difference between the runs, and can by itself fail a check.", "VASP then ran DD-RSH-CAM on two of the defect's structures and on the perfect cell, with the atoms held. Those are the states that were stable in r²SCAN or might become so, and the hybrid hasn't tested any other charge. The valence-band top is the perfect cell's highest level, moved by r²SCAN's step from its k-point to the true top, and the gap of 0.8 eV is DD-RSH-CAM's by our DFT code. These values leave out spin–orbit coupling, which narrows the ground state's gap by 0.04 eV. DD-RSH-CAM's share of exact exchange falls from 100% at short range to 12% at long range, which is the inverse of the crystal's electronic permittivity, and is half way between at 0.4 Å. Where a band edge is made of d levels whose shell isn't full, DD-RSH-CAM's gap can be far too wide: by 1 to 3 eV in the monoxides from MnO to NiO (Liu et al., 2020, J. Phys.: Condens. Matter 32, 015502). In our tests it is 0.7 eV too wide in TiO₂, whose shell is empty, and in LiCoO₂, whose cobalt has no moment, it is 6.5 eV where HSE06 gives 4.2.", "As the Fermi level rises through the gap, the defect's charge seems to go from +2 to +1, then 0. (+2/+1) isn't settled: at a charge of +1, the search for a trapped electron found only one that has at most a quarter of its orbital on any one atom, and whose depth this method can't give. Such a carrier can still be a small polaron that one atom shares with its neighbours. By r²SCAN or r²SCAN+rVV10, with the self-interaction taken out, most that we examined had over two thirds of their orbital on seven atoms. Whatever that state's energy, the charges +2 and 0 cross 0.70 eV above the valence-band top and 0.09 eV below the conduction-band bottom. (+1/0) isn't settled: at a charge of +1, the search for a trapped electron found only one that has at most a quarter of its orbital on any one atom, and whose depth this method can't give. The charge of 0 may not be stable at all, since the state at a charge of +1 may lie lower. No negative state was found to be stable in the gap.", "Counting from the valence-band top, the study from r²SCAN+rVV10's energies, in HSE06's gap of 0.6 eV, has (+2/0) unsettled at 0.47 eV. Not all of that study's levels are settled.", "At a charge of +2, its 3 nearest Hf (at first 2.73 Å away) move about 0.35 Å outwards. At a charge of 0, its 3 nearest Hf (at first 2.73 Å away) move by under 0.05 Å on average.", "No run was made at a negative charge, since the search stops where PBEsol shows no level of the defect's own for more electrons, so such a state isn't ruled out.", "The study in r²SCAN has these doubts, which the hybrid hasn't tested. With the Fermi level at the conduction-band bottom, Te on Se's site and a distant vacancy of Te together cost 1.2 eV less, so there this vacancy may turn into such a pair."]}, "run_times": {"this_property": ["Our DFT code, r²SCAN DFPT permittivity and Born charges with their ground state (12 atoms, 120 k-points, further k-points of its own for the field's response): 3.3 min on 16 vCPUs (Intel Xeon).", "Our DFT code, RPA@r²SCAN dielectric matrix at one q-point with its ground state (12 atoms, 2 k-points, 1,415 empty bands, 150 eV screening cutoff): 65 s on 16 vCPUs (Intel Xeon).", "Our DFT code, DD-RSH-CAM single point, 2 runs (12 atoms, 48 k-points): 3.8 to 6.0 min each on 16 vCPUs (Intel Xeon).", "Our DFT code, DD-RSH-CAM's screened stand-in single point with band energies, 2 runs (12 atoms, 48 k-points): 5.5 min (bands at 5 k-points) and 7.5 min (bands at 3 k-points) on 16 vCPUs (Intel Xeon).", "Our DFT code, r²SCAN single point, 2 runs (12 atoms): 18 s (32 k-points) and 43 s (120 k-points) on 4 vCPUs (Intel Xeon).", "Our DFT code, r²SCAN single point with band energies, 2 runs (12 atoms, 72 k-points): 15 s (bands at 120 k-points) and 21 s (bands at 37 k-points) on 16 vCPUs.", "Our DFT code, r²SCAN single point with band energies (12 atoms, 70 k-points, bands at 4 k-points): 27 s on 4 vCPUs (Intel Xeon).", "Our DFT code, HSE06 single point with band energies, 2 runs (12 atoms, 48 k-points): 6.0 min (bands at 3 k-points) and 6.5 min (bands at 5 k-points) on 16 vCPUs (Intel Xeon).", "Our DFT code, HSE06 single point (12 atoms, 48 k-points): 2.9 min on 16 vCPUs (Intel Xeon).", "Our DFT code, r²SCAN DFPT permittivity and Born charges with their ground state (12 atoms, 30 k-points): 5.8 min on 16 vCPUs (Intel Xeon).", "Our DFT code, r²SCAN DFPT Γ-point phonons with their ground state (12 atoms, 30 k-points): 23 min on 16 vCPUs (Intel Xeon).", "pydefect, finite-size charge corrections, 10 runs: 2 s each on 4 vCPUs, summing to 20 s.", "Its runs, timed or not, include those on the perfect crystal, and the semilocal search for the defect's structures."]}}